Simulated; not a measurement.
{"formula": "Pd2ZrIn", "space_group": "Fm-3m", "property": "relaxed structure and ground state", "method": {"name": "r²SCAN", "program": "VASP 6.6.1", "in_general": "The crystal is relaxed with density functional theory in VASP, a plane-wave PAW code, using r²SCAN, a meta-GGA functional, with spin. DFT starts from a learned potential's guess (PET-MAD or PET-OMat) where that lies near the starting structure, and from the starting structure too where the guess goes far. A few collinear magnetic orders are tried wherever a moment survives, and the relaxation keeps the starting symmetry unless such an order lowers it. All this is at 0 K, for perfectly ordered crystals, without zero-point energy, spin–orbit coupling, a Hubbard U or long-range dispersion forces. VASP gives the energies, forces and stresses, and our own optimiser moves the atoms and the cell, with the stress corrected for the finite cutoff."}, "values": {"volume_Å3_per_atom": 17.83, "density_g_per_cm3": 9.75, "formation_energy_eV_per_atom": -0.753, "cohesive_energy_eV_per_atom": 4.82, "band_gap_eV": 0.0, "magnetic_order": "none"}, "structure": {"cell": {"a": 6.583}, "sites": [["Pd", "8c", 0.25, 0.25, 0.25], ["Zr", "4a", 0, 0, 0], ["In", "4b", 0.5, 0.5, 0.5]], "relaxed_in": "r²SCAN", "starting_structure": "a calculated one from the Materials Cloud three-dimensional crystals database, as copied in the data set Massive Atomic Diversity", "before_relaxation": {"space_group": "Fm-3m", "cell": {"a": 6.531}, "sites": [["Pd", "8c", 0.25, 0.25, 0.25], ["Zr", "4a", 0, 0, 0], ["In", "4b", 0.5, 0.5, 0.5]]}}, "notes_on_the_results": {"notes": ["Relaxed Pd₂ZrIn: space group Fm-3m, 4 atoms in the primitive cell, 17.83 Å³ per atom, 9.75 g/cm³", "Neighbours: Pd has 4 Zr at 2.85 Å, 4 In at 2.85 Å and 6 Pd at 3.29 Å. Zr has 8 Pd at 2.85 Å and 6 In at 3.29 Å. In has 8 Pd at 2.85 Å and 6 Zr at 3.29 Å.", "Formation energy: −0.753 eV per atom, from fcc Pd (space group Fm-3m, ferromagnetic in r²SCAN, unlike the real metal; the moments lower it by about 10 meV per atom), ω-Zr (space group P6/mmm, lower in r²SCAN than its usual form) and tetragonal In (space group I4/mmm).", "Cohesive energy: 4.82 eV per atom, from free atoms. The elements' own are Pd 4.09, Zr 5.68, In 2.40. These all leave out spin–orbit coupling, which usually lowers a free atom's energy more than a bound one's, and so would probably lower the crystal's cohesive energy by up to about 0.08 eV per atom.", "Magnetism: no moments. No lower state came from starting with parallel spins.", "Band gap (r²SCAN): none, so it is a metal. The density of states at the Fermi level, averaged over about 0.1 eV, is 0.66 per eV per atom."]}, "run_times": {"this_calculation": ["VASP, r²SCAN single point, 3 runs (4 atoms, light settings): from 30 s (7×7×7 k-mesh) to 61 s (7×7×7 k-mesh, spin-polarised) on 4 vCPUs (AMD EPYC), summing to 2.1 min.", "The learned potential PET-OMat, finite-difference Hessian to precondition DFT's relaxation, 2 runs (4 atoms): 10 to 11 s each on 4 vCPUs (Intel Xeon).", "VASP, r²SCAN relaxation (4 atoms, 7×7×7 k-mesh, 2 steps): 65 s on 4 vCPUs (AMD EPYC).", "VASP, r²SCAN relaxation (4 atoms, 12×12×12 k-mesh, 2 steps): 1.8 min on 16 vCPUs (AMD EPYC).", "VASP, r²SCAN single point with band energies (4 atoms, 9×9×9 k-mesh, bands at 68 k-points): 1.7 min on 4 vCPUs (AMD EPYC).", "Together these used 50 vCPU-minutes."]}}